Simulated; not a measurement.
{"formula": "CaMg2S3", "space_group": "P-3m1", "property": "quasiparticle band gap", "method": {"name": "G₀W₀ from r²SCAN, without phonons or spin–orbit coupling", "program": "dft", "known_error": "In our tests on 44 semiconductors without heavy atoms, none an oxide, G₀W₀ from r²SCAN missed the measured band gap by 0.15 eV on average, and was more often too wide."}, "notes": ["Excitons absorb light below this gap: by some tens of meV in a covalent semiconductor, by up to several tenths of an eV in an oxide, and by 1 to 4 eV where molecular ions or separate groups, such as NO₂⁻ or VO₄³⁻, hold them.", "The DFT code gives the quasiparticle levels, and our own scripts extrapolate them in plane waves and k-points and interpolate them onto a denser mesh of k-points."], "values": {"band_gap_eV": 4.89, "gap_type": "indirect", "valence_top_at": "Γ", "conduction_bottom_at": "M", "least_direct_gap_eV": 5.47, "least_direct_gap_at": "Γ", "numerical_error_eV": 0.06, "quasiparticle_weight_at_valence_top": 0.79, "quasiparticle_weight_at_conduction_bottom": 0.82, "gap_between_the_same_states_in_r²SCAN_eV": 3.28, "gap_between_the_same_states_with_bare_exchange_eV": 10.7}, "structure": {"cell": {"a": 3.796, "c": 9.31}, "sites": [["Ca", "1a", 0, 0, 0], ["Mg", "2d", "1/3", "2/3", 0.3408], ["S", "1b", 0, 0, 0.5], ["S", "2d", "1/3", "2/3", 0.815]], "relaxed_in": "r²SCAN", "starting_structure": "a calculated one from the Open Quantum Materials Database"}, "ground_state": {"method": "r²SCAN", "program": "dft", "energy_above_hull_meV_per_atom": 28, "band_gap_eV": 3.28, "magnetic_order": "none"}, "notes_on_the_results": {"notes": ["On 72 k-points, with the screening and the empty bands cut off at 100 eV, G₀W₀'s gap is an unconverged 4.72 eV. Extrapolating the mesh, from 32 and 72 points, changes that by +0.04 eV. Extrapolating the basis, by runs with harder PAW files and cutoffs of up to 400 eV on a coarser mesh, and by a remainder that is fitted to higher cutoffs in small cells, changes it by +0.12 eV. The numerical error is about ±0.06 eV, mostly from the basis."]}, "run_times": {"this_property": ["G₀W₀@r²SCAN quasiparticle energies with their ground state, 5 runs (6 atoms): from 6 s (4 k-points, 288 bands, 100 eV screening cutoff) to 25 s (72 k-points, 288 bands, 100 eV screening cutoff) on 4 vCPUs (Intel Xeon), summing to 73 s.", "G₀W₀@r²SCAN quasiparticle energies with their ground state (6 atoms, 4 k-points, 2,134 bands, 400 eV screening cutoff): 15 s on 16 vCPUs (Intel Xeon).", "r²SCAN single point with band energies (6 atoms, 72 k-points, bands at 14 k-points): 6 s on 4 vCPUs (Intel Xeon).", "Together these used 9.3 vCPU-minutes."]}}